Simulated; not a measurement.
{"formula": "Ca3ThPu2N6", "space_group": "C2/m", "property": "orbital make-up of the electronic states", "method": {"name": "r²SCAN, with Löwdin's projections of the states", "program": "our DFT code", "known_error": "In our tests on 61 crystals, our DFT code and VASP agreed within 0.05 eV on a centre and 1 point on a share nine times in ten, but another choice of orbitals often changes a share by 10 to 60% of itself, and typically moves a centre by 0.1 eV, or by 0.3 for an early metal's d and 0.7 for a metal's p."}, "notes": ["Our DFT code projects the states on free atoms' orbitals, made orthogonal by Löwdin's method, and our own script averages over energy, so counts and shares are approximate.", "A shell's centre is the mean energy of the middle 80% of its filled states, over all its element's atoms, and its marks are the means around their 10% and 90% points. Its count includes its share of the bonds, so a formally empty shell has one too.", "What a shell has below the lowest energy that is counted, as in the 2s bands of N, O and F, is left out, so its count can be short.", "Energies are from the valence-band top, and states are counted down to −12 eV. A shell may have gaps between its marks, so its centre is a mean and needn't be a level. Weight in a distant band can pull a mark far out, and the centre too.", "In reality the 5f states of Pu are much changed by spin–orbit coupling and by correlation, which are left out, so their figures are only a rough guide.", "The shares of the highest filled and the lowest empty state are means over any states that are degenerate with them. Those within 0.3 eV can differ, since a flatter band nearby can outweigh that state.", "In reality the 5f states of Th and Pu are much changed by spin–orbit coupling and by correlation, which are left out, so their figures are only a rough guide.", "The rest of the states lies in shells that aren't named, such as most elements' outer s, or in no orbital, as between the atoms. Most metals' empty p shells aren't projected on, so their neighbours' counts and shares take in part of that weight.", "The empty d shell of Ca is projected on for the shares, and not for the counts.", "The d shells of Ca, Th and Pu are wide enough to take in part of the neighbours' states, so their weight in the filled states can be too high.", "The f shell of Th is empty in the free atom, so its count is mixed in from other states, and its weight in the filled states depends much on the projection.", "These states are calculated without spin–orbit coupling, which would split Th 5f and Th 6d.", "The remaining notes are on the crystal's structure and ground state.", "A partly filled 5f shell has several states in r²SCAN, and a calculation can end in one that is up to 0.1 eV per atom above the lowest, with another gap and another ranking of the magnetic orders.", "r²SCAN puts the filled 5f levels of plutonium too high and the empty ones too low, so the real gap may be much wider than r²SCAN's.", "r²SCAN can choose the wrong magnetic order, or give one to a crystal that really has none."], "caution": "The crystal's structure or ground state is in some doubt; see the notes after the results.", "values": {"filled_shells": {"Th 6d": {"electrons_per_atom": 1.8, "centre_eV": -2.84, "lower_mark_eV": -4.0, "upper_mark_eV": -1.5}, "Th 5f": {"electrons_per_atom": 0.6, "centre_eV": -2.04, "lower_mark_eV": -3.9, "upper_mark_eV": -0.9}, "Pu 6d": {"electrons_per_atom": 1.7, "centre_eV": -2.96, "lower_mark_eV": -4.1, "upper_mark_eV": -1.6}, "Pu 5f": {"electrons_per_atom": 4.9, "centre_eV": -1.48, "lower_mark_eV": -2.8, "upper_mark_eV": -0.6}, "N 2p": {"electrons_per_atom": 4.2, "centre_eV": -2.45, "lower_mark_eV": -3.7, "upper_mark_eV": -1.3}}, "shares_within_0.3_eV_of_the_valence_band_top_percent": {"Pu 5f": 49, "N 2p": 35, "Ca 3d": 5, "Th 5f": 3, "Pu 6d": 3, "Th 6d": 1, "the rest": 3}, "shares_within_0.3_eV_of_the_conduction_band_bottom_percent": {"Pu 5f": 82, "Ca 3d": 5, "N 2p": 5, "Pu 6d": 4, "Th 6d": 2, "Th 5f": 1, "the rest": 2}, "shares_of_the_highest_filled_state_percent": {"Pu 5f": 53, "N 2p": 37, "Th 5f": 4, "Ca 3d": 1, "Pu 6d": 1, "the rest": 3}, "shares_of_the_lowest_empty_state_percent": {"Pu 5f": 76, "Ca 3d": 10, "Pu 6d": 6, "Th 6d": 4, "N 2p": 2, "the rest": 2}, "other_spins_edge_below_the_valence_band_top_eV": 1.0, "other_spins_edge_above_the_conduction_band_bottom_eV": 0.44, "top_and_bottom_have_opposite_spins": false}, "structure": {"cell": {"a": 15.427, "b": 3.555, "c": 7.042, "beta": 102.56}, "sites": [["Ca", "2a", 0, 0, 0], ["Ca", "4i", 0.3316, 0, 0.6678], ["Th", "2c", 0, 0, 0.5], ["Pu", "4i", 0.3323, 0, 0.1628], ["N", "4i", 0.1647, 0, 0.6083], ["N", "4i", 0.174, 0, 0.0632], ["N", "4i", 0.4935, 0, 0.2577]], "relaxed_in": "r²SCAN", "starting_structure": "a calculated one from the Alexandria database"}, "ground_state": {"method": "r²SCAN", "program": "our DFT code", "energy_above_hull_meV_per_atom": 13, "magnetic_order": "ferromagnetic", "kind_of_order_is_decided_in_this_method": false}, "notes_on_the_results": {"notes": ["The remaining notes are on the crystal's structure and ground state.", "The ground state's moments on plutonium are the spins alone, without the orbital moments that spin–orbit coupling brings. The real moments on plutonium, and their order, may be quite different, or they may vanish.", "The magnetic order is undecided, since the lowest states are too close to rank with confidence.", "The gap depends on the order: in r²SCAN and on the same k-points, another state, with opposed spins and no net moment, has a gap that is 0.25 eV wider."]}, "run_times": {"this_property": ["Our DFT code, r²SCAN single point with density of states, 2 runs (12 atoms, 405 k-points, 2,048-point k-mesh for the density of states, spin-polarised): 2.6 to 3.2 min each on 16 vCPUs (Intel Xeon).", "Of these, the runs added for the analysis of the shells (methods run: r²SCAN) used 51 vCPU-minutes.", "Of these, the runs added for the analysis of the band edges (methods run: r²SCAN) used 42 vCPU-minutes.", "A calculation may also rest on runs that weren't added for it."]}}